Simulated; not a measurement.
{"formula": "Ga3VO7", "space_group": "R3m", "property": "lattice thermal conductivity", "of": {"temperature_K": 600}, "method": {"name": "the phonons' Boltzmann equation with three-phonon, four-phonon and isotope scattering, and wave-like tunnelling between branches, on forces from r²SCAN", "program": "The DFT code, phono3py 4.13 and FourPhonon 1.3, with our own scripts for the force constants", "known_error": "In our tests near 300 K, some in PBEsol, crystals that were too anharmonic for this method or had imaginary modes came out at 0.3 to 4 times the measured value."}, "notes": ["The crystal is taken as perfectly ordered, and any mixing of its elements on one kind of site, as in a solid solution, would usually lower the conductivity, and greatly if their masses differ widely.", "An element's sites are numbered in the order in which the structure lists them.", "Wavevectors q are in the reciprocal axes of the conventional cell.", "The remaining notes are on the crystal's structure and ground state.", "In our tests on thirteen oxides of pentavalent V, the gap in r²SCAN was from 13% narrower than the measured one to 30% wider, and more often wider."], "caution": "Some of these results are doubtful; see the notes after them.", "structure": {"cell": {"a": 8.074, "c": 6.941}, "sites": [["Ga", "9b", 0.1253, 0.8747, 0], ["V", "3a", 0, 0, 0.594], ["O", "3a", 0, 0, 0.8521], ["O", "9b", 0.2031, 0.7969, 0.774], ["O", "9b", 0.2201, 0.7799, 0.1869]], "relaxed_in": "r²SCAN", "starting_structure": "a calculated one, made by putting other elements into a structure from the Materials Project or the Crystallography Open Database and relaxing it with the learned potential PET-OMat"}, "values": {"conductivity_W_per_m_K": null}, "ground_state": {"method": "r²SCAN", "program": "dft", "energy_above_hull_meV_per_atom": 22, "magnetic_order": "none"}, "notes_on_the_results": {"notes": ["The conductivity isn't settled, since at 600 K the calculated widths of its phonons are on average 9.4% of their frequencies, and we trust this perturbation theory only up to 8%. Without four-phonon scattering, whose calculated rates are unsure once they are so high, the mean width would be 5.4%. The fitted force constants give no imaginary phonon.", "The solution itself came to 2.08 W/(m K), as a mean over directions. That and the figures below may be far off, and count as no values. In our tests, crystals that were too anharmonic mostly came out at 0.4 to 0.9 times their measured conductivities, but CuI at 4 times. The force constants were fitted to the forces in 128 randomly displaced supercells, with Born charges found by perturbation theory with r²SCAN.", "By direction, the solution came to 2.08 W/(m K) in the plane of a and b, and 2.07 along c.", "The heat capacity is 3.16 MJ/(m³ K). In displacements as large as classical thermal motion's, the cubic forces are 20% of the harmonic ones. The strongest bonds set that figure, which says little of a loosely held atom. Over all the modes, most of which carry little heat, the phonons' widths are on average 9.4% of their frequencies, and would be 5.4% without four-phonon scattering. Four-phonon collisions make 43% of the scattering of those that carry the heat.", "Half of the heat is carried by phonons below 72 cm⁻¹, and nine tenths below 286, in a spectrum that reaches 1040 and whose widest gap runs from 837 to 954. Half is carried by free paths of over 4.9 nm, in modes that hold 0.89% of the heat capacity. Half is carried by phonons that are faster than 3.2 km/s, and half by those that live longer than 1.5 ps. These medians follow whichever modes still carry the heat, so more scattering can raise them.", "By frequency, in steps of 50 cm⁻¹ from zero, the shares of the heat are 27, 37, 12, 8, 4, 3, 2, 2 and 1%, with 4% above 450. By branch, counted from the lowest at each wavevector, the first 6 carry 12, 37, 5, 16, 2 and 4%, and the other 27 together 24%.", "These are the 8 modes with the largest shares of the heat on this mesh of 1,029 wavevectors, each with its number of equivalent wavevectors, its frequency, speed and lifetime, and their joint share: branch 2 at q = (1/7, 0, 0), ×6, 25 cm⁻¹, 3.7 km/s, 16 ps, 5.3%; branch 2 at q = (1/7, 0, 1/7), ×6, 32 cm⁻¹, 3.3 km/s, 17 ps, 3.9%; branch 4 at q = (0, 0, 1/7), ×2, 49 cm⁻¹, 7.1 km/s, 7.1 ps, 3.2%; branch 4 at q = (0, 1/7, 1/7), ×6, 67 cm⁻¹, 6.5 km/s, 3.5 ps, 3.1%; branch 4 at q = (1/7, 0, 1/7), ×6, 68 cm⁻¹, 6.5 km/s, 3.4 ps, 3.1%; branch 2 at q = (1/7, 1/7, 1/7), ×12, 47 cm⁻¹, 3.4 km/s, 6.5 ps, 2.6%; branch 2 at q = (0, 1/7, 1/7), ×6, 33 cm⁻¹, 3.2 km/s, 10 ps, 2.2%; branch 2 at q = (0, 2/7, 1/7), ×6, 53 cm⁻¹, 3.4 km/s, 10 ps, 1.9%. The modes nearest Γ also stand for the longer waves that the mesh misses, so their shares, and those of the lowest frequencies, depend on the mesh. The four-phonon rates are sampled at random, so the lifetime and share of a mode that is scattered mostly that way can be far off.", "It would be 93% higher without four-phonon scattering, the same with one isotope of each element, and 1% higher by relaxation times. The rise without four-phonon scattering is more than those collisions' share suggests, partly since it rests on modes with little other scattering, which are sampled coarsely. Tunnelling between modes gives 36% of it, or 0.74 W/(m K), which is left out of the shares of the heat above. Our own correction for the longest sound waves, which phono3py's mesh samples poorly, gives 7% of the conductivity. In grains of 100 nm, whose walls scatter every phonon, it is 1.91 W/(m K), or 92% as much. Of the heat in those grains, tunnelling aside, half is carried below 83 cm⁻¹ and nine tenths below 317, and the lowest three branches carry 50%. With the bulk crystal's tunnelling, the conductivity within such a grain is 1.93 W/(m K) along a, 1.93 along b and 1.86 along c. Tunnelling isn't calculated again for the mean values without four-phonon scattering, with one isotope of each element and in grains, but is held at 0.74 W/(m K).", "By the fitted force constants, the lowest optical mode at Γ is 35 cm⁻¹, moving the atoms mostly perpendicular to c, with 85% of its kinetic energy on O (78% on O3) and 15% on Ga; and the lowest mode of the waves that double the cell, at q = (1/2, 0, 1/2), is 53 cm⁻¹, moving the atoms mostly perpendicular to c, with 67% of its kinetic energy on O (59% on O3), 17% on V and 16% on Ga. Under 40 cm⁻¹ the fit can be off by tens of cm⁻¹, and can hide a weak instability.", "At 600 K its phonons are strongly damped. Heat then also shifts their frequencies, which is left out, and can change the value by a third or more.", "A separate calculation of its harmonic spectrum, by frozen waves, found no imaginary mode at its own wavevectors."]}, "run_times": {"this_property": ["Drawing of randomly displaced supercells: 2 s on 4 vCPUs (AMD EPYC).", "r²SCAN single point, 32 runs: from 8 s to 30 s (both of those: 55 atoms, 2×2×2 k-mesh) on 16 vCPUs, summing to 5.8 min.", "r²SCAN single point, 100 runs: from 9 s (44 atoms, 4 k-points) to 34 s (55 atoms, 6 k-points) on 4 vCPUs (AMD EPYC), summing to 31 min.", "r²SCAN DFPT permittivity and Born charges with their ground state (11 atoms, 100 k-points, further k-points of its own for the field's response): 8 s on 16 vCPUs (AMD EPYC).", "phono3py and FourPhonon, phonon Boltzmann transport with three-phonon scattering and randomly sampled four-phonon processes, after a fit of force constants to given forces (11 atoms, 1,029 three-phonon q-points): 3.9 min on 16 vCPUs (AMD EPYC).", "Together these used 4.7 vCPU-hours."]}}